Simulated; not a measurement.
{"formula": "Cs2Te2", "space_group": "Pbam", "property": "orbital make-up of the electronic states", "method": {"name": "r²SCAN+rVV10, with Löwdin's projections of the states", "program": "our DFT code", "known_error": "In our tests on 61 crystals, our DFT code and VASP agreed within 0.05 eV on a centre and 1 point on a share nine times in ten, but another choice of orbitals often changes a share by 10 to 60% of itself, and typically moves a centre by 0.1 eV, or by 0.3 for an early metal's d and 0.7 for a metal's p."}, "notes": ["Our DFT code projects the states on free atoms' orbitals, made orthogonal by Löwdin's method, and our own script averages over energy, so counts and shares are approximate.", "A shell's centre is the mean energy of the middle 80% of its filled states, over all its element's atoms, and its marks are the means around their 10% and 90% points. Its count includes its share of the bonds, so a formally empty shell has one too.", "Energies are from the valence-band top, and states are counted down to −17 eV. A shell may have gaps between its marks, so its centre is a mean and needn't be a level. Weight in a distant band can pull a mark far out, and the centre too.", "The shares of the highest filled and the lowest empty state are means over any states that are degenerate with them. Those within 0.3 eV can differ, since a flatter band nearby can outweigh that state.", "The rest of the states lies in shells that aren't named, such as most elements' outer s, or in no orbital, as between the atoms. Most metals' empty p shells aren't projected on, so their neighbours' counts and shares take in part of that weight.", "The empty d shell of Cs isn't projected on, so the other atoms' shares take in part of that weight.", "These states are calculated without spin–orbit coupling, which would split Cs 5p and Te 5p.", "The remaining notes are on the crystal's structure and ground state.", "The gap in r²SCAN+rVV10 is typically 20 to 30% too narrow, by our tests."], "caution": "The crystal's structure or ground state is in some doubt; see the notes after the results.", "structure": {"cell": {"a": 6.075, "b": 11.538, "c": 4.993}, "sites": [["Cs", "4g", 0.1645, 0.1379, 0], ["Te", "4h", 0.1374, 0.4024, 0.5]], "relaxed_in": "r²SCAN+rVV10", "starting_structure": "a calculated one from the Materials Project"}, "values": {"filled_shells": {"Cs 5p": {"electrons_per_atom": 6.0, "centre_eV": -8.89, "lower_mark_eV": -9.6, "upper_mark_eV": -8.5}, "Te 5s": {"electrons_per_atom": 1.8, "centre_eV": -10.32, "lower_mark_eV": -11.6, "upper_mark_eV": -8.5}, "Te 5p": {"electrons_per_atom": 4.8, "centre_eV": -1.67, "lower_mark_eV": -3.7, "upper_mark_eV": -0.4}}, "shares_within_0.3_eV_of_the_valence_band_top_percent": {"Te 5p": 96, "the rest": 4}, "shares_within_0.3_eV_of_the_conduction_band_bottom_percent": {"Te 5p": 76, "Te 5s": 7, "the rest": 16}, "shares_of_the_highest_filled_state_percent": {"Te 5p": 99, "the rest": 1}, "shares_of_the_lowest_empty_state_percent": {"Te 5p": 68, "Te 5s": 10, "the rest": 22}}, "ground_state": {"method": "r²SCAN+rVV10", "program": "our DFT code", "energy_above_hull_meV_per_atom": 0, "magnetic_order": "none"}, "notes_on_the_results": {"notes": ["The highest energy at which Cs 5p holds most of the states is −8.37 eV, and the next band begins 5.00 eV above that.", "The remaining notes are on the crystal's structure and ground state.", "Only estimates put some other structures of this formula higher, so one may still be lower. They rest on stored DFT results in our DFT code's r²SCAN and VASP's r²SCAN, shifted by a fit to the scale of our DFT code's r²SCAN+rVV10. Only the shift depends on structures that a learned potential relaxed."]}, "run_times": {"this_property": ["Our DFT code, r²SCAN+rVV10 single point with density of states (8 atoms, 60 k-points, 495-point k-mesh for the density of states): 17 s on 16 vCPUs (AMD EPYC)."]}}